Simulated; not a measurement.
{"formula": "Cu4HfSe4", "space_group": "I-42m", "property": "piezoelectric response", "method": {"name": "r²SCAN, from the Berry phases and stresses of strained cells, the Born charges and the vibrations at Γ, at 0 K", "program": "dft", "known_error": "In our tests of r²SCAN on three crystals like wurtzite, d₃₃ was 2 to 20% from the measured one, and a soft crystal's coefficients, or those whose electrons' and atoms' parts largely cancel, can be much further off."}, "notes": ["The coefficients are the independent ones of one domain, in Voigt's notation, with x along a and y in the plane of a and b. e is for a held strain, and d for a free crystal. Both change sign in the inverted crystal.", "The values leave out spin–orbit coupling.", "The remaining notes are on the crystal's structure and ground state.", "r²SCAN puts Cu's and Ag's filled d levels too high, so such a compound's gap is typically 0.6 to 1.1 eV too narrow, and can close."], "caution": "Some of these results are doubtful; see the notes after them.", "values": {"largest_longitudinal_e_C_per_m2": 0.04, "largest_longitudinal_d_pC_per_N": 0.5, "largest_shear_d_pC_per_N": 2.4, "size_of_hydrostatic_d_pC_per_N": 0.0, "largest_longitudinal_g_mV_m_per_N": 5.9, "largest_thickness_coupling_k2_percent": 0.0, "largest_shear_thickness_coupling_k2_percent": 0.1, "largest_clamped_film_e31f_C_per_m2": 0.1, "largest_harvesting_figure_GPa": 0.12, "e_C_per_m2": {"e14": 0.0, "e36": -0.1}, "d_pC_per_N": {"d14": 0.0, "d36": -2.4}, "elastic_constants_GPa": {"C11": 103, "C12": 43.7, "C13": 51.3, "C33": 100, "C44": 32.9, "C66": 40.3}}, "structure": {"cell": {"a": 5.704, "c": 11.436}, "sites": [["Cu", "4c", 0, 0.5, 0], ["Cu", "4e", 0, 0, 0.2449], ["Hf", "2a", 0, 0, 0], ["Se", "8i", 0.2446, 0.2446, 0.3729]], "relaxed_in": "r²SCAN", "starting_structure": "a calculated one from the Alexandria database"}, "ground_state": {"method": "r²SCAN", "program": "dft", "energy_above_hull_meV_per_atom": 48, "magnetic_order": "none"}, "notes_on_the_results": {"notes": ["The longitudinal e is largest in size along (x, y, z) = (0.58, 0.58, 0.58), at −0.04 C/m². Of that, −0.13 comes from the electrons with the atoms held, and +0.09 from the atoms' shifts, to which the vibration at 158 cm⁻¹ (59% Cu and 39% Se, by kinetic energy) gives +0.08.", "A plate's most nearly longitudinal thickness vibration has a coupling k² of under 0.1%, however the plate is cut. A shear thickness vibration's k² is up to 0.1%, with the normal along (x, y, z) = (0.69, 0.00, 0.73). Its motion is along (x, y, z) = (0.00, 1.00, 0.00), with an e of 0.05 C/m² in size and a stiffness at zero field of 36.4 GPa. The static permittivity along that normal is 9.2.", "In a film that its substrate holds in the plane, the transverse coefficient e₃₁,f, which is the charge on its faces for a stretch in the plane, is up to 0.10 C/m² in size, with the film's normal along c. With that normal, e₃₁,f is −0.10 C/m² for a stretch along (x, y, z) = (0.71, 0.71, 0.00), against +0.10 for one across that. Of the −0.10, −0.12 comes from the electrons with the atoms held, and +0.02 from the atoms' shifts. The harvesting figure e₃₁,f²/ε is up to 0.12 GPa, with the normal along c, where the film's relative permittivity is 9.2.", "In size, the largest longitudinal d is 0.5 pC/N, along (x, y, z) = (0.58, 0.58, 0.58). The largest voltage coefficient g of a plate with electrodes on its faces, which is d over the free crystal's permittivity, both along its normal, is 5.9 mV m/N, along (x, y, z) = (0.58, 0.58, 0.58). The largest shear coefficient of any cut is 2.4 pC/N in size, with the field along c, and the shear in the plane normal to the field. The crystal isn't polar, so an equal pressure on all sides gives no polarisation.", "The electrons' and the atoms' parts largely cancel, so e and the figures that follow from it are rough."]}, "run_times": {"this_property": ["r²SCAN DFPT Γ-point phonons, permittivity and Born charges with their ground state (9 atoms, 75 k-points, further k-points of its own for the field's response): 2.5 min on 4 vCPUs (Intel Xeon Platinum 8124M).", "r²SCAN single point with Berry-phase polarisation, 5 runs (9 atoms, 6×6×6 k-mesh): 17 to 82 s each on 4 vCPUs, summing to 2.8 min.", "Together these used 21 vCPU-minutes."]}}